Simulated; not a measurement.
{"formula": "SrGe3Se4", "space_group": "Pm", "property": "piezoelectric response", "method": {"name": "r²SCAN+rVV10, from the Berry phases and stresses of strained cells, the Born charges and the vibrations at Γ, at 0 K, with the response to a field in r²SCAN", "program": "dft", "known_error": "In our tests of r²SCAN on three crystals like wurtzite, d₃₃ was 2 to 20% from the measured one, and a soft crystal's coefficients, or those whose electrons' and atoms' parts largely cancel, can be much further off."}, "notes": ["The coefficients are the independent ones of one domain, in Voigt's notation, with x along a and y in the plane of a and b. e is for a held strain, and d for a free crystal. Both change sign in the inverted crystal."], "caution": "Some of these results are doubtful; see the notes after them.", "values": {"largest_longitudinal_e_C_per_m2": 0.81, "largest_longitudinal_d_pC_per_N": 14.6, "largest_shear_d_pC_per_N": 28.7, "size_of_hydrostatic_d_pC_per_N": 8.9, "largest_longitudinal_g_mV_m_per_N": 54.5, "largest_thickness_coupling_k2_percent": 3.5, "largest_shear_thickness_coupling_k2_percent": 4.1, "largest_clamped_film_e31f_C_per_m2": 0.62, "largest_harvesting_figure_GPa": 1.7, "e_C_per_m2": {"e11": -0.15, "e12": -0.14, "e13": -0.53, "e15": 0.05, "e24": 0.01, "e26": -0.14, "e31": 0.4, "e32": -0.23, "e33": -0.69, "e35": -0.19}, "d_pC_per_N": {"d11": 1.1, "d12": -0.7, "d13": -8.2, "d15": 3.8, "d24": 0.7, "d26": -3.4, "d31": 16.7, "d32": -7.3, "d33": -13.7, "d35": -4.2}, "elastic_constants_GPa": {"C11": 55.0, "C12": 36.3, "C13": 20.4, "C22": 81.7, "C23": 16.6, "C33": 66.2, "C44": 26.8, "C55": 16.8, "C66": 41.5, "C15": -4.4, "C25": 4.1, "C35": 1.2, "C46": 1.1}}, "structure": {"cell": {"a": 4.351, "b": 3.996, "c": 11.337, "beta": 89.88}, "sites": [["Sr", "1a", 0, 0, 0], ["Ge", "1a", 0.22, 0, 0.4945], ["Ge", "1b", 0.5485, 0.5, 0.2872], ["Ge", "1b", 0.8113, 0.5, 0.7707], ["Se", "1a", 0.4437, 0, 0.7726], ["Se", "1a", 0.9353, 0, 0.2883], ["Se", "1b", 0.4992, 0.5, 0.07], ["Se", "1b", 0.8715, 0.5, 0.5558]], "relaxed_in": "r²SCAN+rVV10", "starting_structure": "a calculated one from the Open Quantum Materials Database"}, "ground_state": {"method": "r²SCAN+rVV10", "program": "dft", "energy_above_hull_meV_per_atom": 76, "magnetic_order": "none"}, "notes_on_the_results": {"notes": ["The longitudinal e is largest in size along (x, y, z) = (0.26, 0.00, 0.97), at −0.81 C/m². Of that, +0.85 comes from the electrons with the atoms held, and −1.66 from the atoms' shifts.", "A plate's most nearly longitudinal thickness vibration has a coupling k² of up to 3.5%, with the plate's normal along (x, y, z) = (0.31, 0.00, 0.95). Along it, the static permittivity with the cell held is 32.2, and the stiffness against stretching is 65 GPa. A shear thickness vibration's k² is up to 4.1%, with the normal along (x, y, z) = (−0.46, 0.00, 0.89). Its motion is along (x, y, z) = (0.91, 0.00, 0.41), with an e of 0.43 C/m² in size and a stiffness at zero field of 21.6 GPa. The static permittivity along that normal is 22.7.", "In a film that its substrate holds in the plane, the transverse coefficient e₃₁,f, which is the charge on its faces for a stretch in the plane, is up to 0.62 C/m² in size, with the film's normal along (x, y, z) = (0.17, 0.00, 0.99). With that normal, e₃₁,f is +0.62 C/m² for a stretch along (x, y, z) = (0.99, 0.00, −0.17), against −0.03 for one across that. Of the +0.62, −0.45 comes from the electrons with the atoms held, and +1.07 from the atoms' shifts. The harvesting figure e₃₁,f²/ε is up to 1.7 GPa, with the normal along (x, y, z) = (0.99, 0.00, 0.16), where e₃₁,f is 0.56 C/m² in size and the film's relative permittivity is 20.6.", "In size, the largest longitudinal d is 14.6 pC/N, along (x, y, z) = (0.14, 0.00, 0.99). The largest voltage coefficient g of a plate with electrodes on its faces, which is d over the free crystal's permittivity, both along its normal, is 54.5 mV m/N, along (x, y, z) = (−0.85, 0.00, 0.52). The largest shear coefficient of any cut is 28.7 pC/N in size, with the field along (x, y, z) = (0.65, 0.00, 0.76), and the shear in a plane that contains the field. The hydrostatic coefficient, which is the polarisation that an equal pressure on all sides gives, is 8.9 pC/N in size.", "A run warned that its k-mesh is coarse for the Berry phase, since the states at two neighbouring points overlap by only 0.79. So e and the figures that follow from it may be off, by an amount that we haven't tested.", "The remaining notes are on the crystal's structure and ground state.", "At its size, the gap in r²SCAN+rVV10 is typically 20 to 40% too narrow, by our tests, and can be under half the real one."]}, "run_times": {"this_property": ["r²SCAN+rVV10 finite-difference Γ-point phonons with their ground state (8 atoms, 196 k-points): 1.9 min on 16 vCPUs (AMD EPYC).", "r²SCAN DFPT permittivity and Born charges with their ground state (8 atoms, 196 k-points, 504-point k-mesh for the density and further k-points of its own for the field's response): 65 s on 16 vCPUs (AMD EPYC).", "r²SCAN+rVV10 single point with Berry-phase polarisation, 9 runs (8 atoms, 528 k-points): 14 to 72 s each on 16 vCPUs, summing to 4.8 min.", "Together these used 2.1 vCPU-hours."]}}